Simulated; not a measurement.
{"material": "amorphous SiO₂/largely crystalline HfO₂ with an oxide layer of Tl, at 3.6×10¹⁴ cations/cm²", "family": "thinner and thicker dipole layers between amorphous silica and largely crystalline hafnia", "design": {"dopant": "Tl", "codopant": null, "share": 50, "cations": 4}, "added_cations_1e14_per_cm2": {"Tl": 3.63}, "method": "Learned potentials made this structure. NEP89 quenched the two films, and PET-MAD relaxed them, and then, with every mass set to 25 u, melted the middle of the stack at 5000 K, held it at 3200 K for 4.5 ps, cooled it to 1400 K in 9 ps and then to 100 K, and relaxed it. r²SCAN at 500 eV (PAW, Γ point, dipole correction) then relaxed it for up to 12 steps, towards 0.12 eV/Å. Atoms tagged 0 stayed where the potentials put them, and those tagged 2 moved as one body. The undoped stacks' and crystalline oxides' values were calculated beforehand in the DFT code, with the same PAW files. A threshold shift is the vacuum step of a blank, which is the same stack with a layer of HfO₂, less this stack's. The blank's layer has as many cations as this one. What HSE06 adds to the blank is taken from a blank with eight. No cell was tested for whether bonds still join the silica to the hafnia.", "check_against_measurements": "At this dose the method failed its check. With La, Al and Y, mean shifts from the blank were 0.165 V off, where predicting no shift gives 0.166, though the three came out in the measured order. From the stack with no layer, which wasn't the check's zero, they were 0.05 V off. The measured values were interpolated or scaled from other doses, and the other elements and quantities are unchecked at this one. No measured shift was compared for Tl.", "limits": "There is no silicon channel, gate metal or fixed charge, and the layer was put at the interface by hand. The potentials have no explicit long-range electrostatics. PET-MAD's energies favour large dipoles more than r²SCAN's do, so it probably exaggerates differences between layers. The slab's free faces can set its gap. The melt's height is fixed by an assumed volume for each oxide, which the added thickness mostly repeats.", "note": "This is one small glass. Its step scatters from glass to glass by 0.6 to 1.2 V, depending on the layer, so only the mean of many is a prediction. A state's shares are as the DFT code divides it among the atoms, and another division would give other shares.", "zero_of_the_shifts": "The blank only adds HfO₂ to HfO₂, which should shift nothing, yet its vacuum step lies 0.21 ± 0.05 V from that of the stack with no layer, for an unknown cause. So the zero of these shifts is unsure by about that much, and those from the blank were mostly more negative than the measured ones.", "threshold_shift_of_all_cells_V": {"mean": -0.675, "standard_error": 0.078, "cells": 127, "mean_from_the_stack_with_no_layer": -0.463}, "r2SCAN": {"vacuum_step_hafnia_less_silica_eV": -1.607, "slab_gap_eV": 3.554, "highest_filled_state_shares": {"O": 0.63, "Si": 0.03, "Hf": 0.02, "Tl": 0.33}, "lowest_empty_state_shares": {"O": 0.38, "Si": 0.0, "Hf": 0.61, "Tl": 0.0}, "threshold_shift_V": 0.947, "largest_force_left_eV_per_angstrom": 0.117, "dopants": {"Tl": {"effective_coordination_number": 3.5, "oxygen_bond_angstrom": 2.656, "share_of_its_oxygens_on_Si": 0.58, "share_of_its_oxygens_on_Hf": 0.67}}, "Si_O_Si_bridges": 45, "oxygens_on_one_Si": 6, "O_O_bonds": 0}, "structure_from_the_learned_potentials": {"cell_angstrom": [10.5, 10.5, 28.0], "elements": "O O Si O O Si O O O O Si Si O Si O O Si Si Si O Si O O O Si Si O O O O Si Si O O O O Si O O O O O Si O Si Si O Si O O O O Si O O O O O O O O Si O Si Si Si O O Si O O O O O Hf O O O O O O Hf Hf Hf Hf O Hf Hf O O O O O O O Hf O Hf O O O O O O Hf O Hf Hf O O Hf O Hf O O O O O Hf Hf Hf O O Hf O O O Hf O O O Hf Hf O O Hf O O O O Hf Hf O O Tl Tl O Tl Tl O", "tags": "100111001101111001110010100101000110100000010100001100010110011111110101211221212111122111112222212112211222112221221111111122221112212212112222111111", "positions_angstrom": [[0.05, 6.538, 10.533], [4.109, 6.675, 7.487], [1.584, 4.051, 8.01], [7.485, 0.407, 12.003], [5.579, 6.507, 11.405], [0.896, 5.183, 10.863], [2.352, 7.379, 5.734], [8.678, 5.124, 7.627], [3.792, 1.983, 10.321], [8.776, 3.236, 9.669], [1.629, 8.667, 6.454], [5.345, 7.419, 12.729], [1.127, 7.933, 12.523], [1.82, 8.869, 9.635], [5.957, 8.864, 12.26], [1.655, 8.47, 8.08], [7.398, 9.168, 8.543], [2.467, 7.201, 11.963], [6.568, 9.879, 11.155], [3.411, 3.217, 12.682], [3.836, 0.393, 6.312], [2.869, 3.189, 7.542], [4.645, 2.533, 14.972], [0.127, 3.354, 7.846], [3.61, 3.586, 14.279], [7.943, 5.652, 6.263], [7.91, 9.407, 5.443], [0.358, 9.075, 10.323], [6.96, 10.434, 7.623], [2.681, 7.722, 10.423], [5.672, 6.67, 7.907], [6.789, 10.482, 6.002], [5.194, 10.15, 5.762], [2.646, 10.232, 9.86], [3.728, 7.568, 12.887], [5.534, 3.272, 6.668], [10.362, 7.944, 11.415], [0.074, 8.82, 5.966], [6.182, 8.06, 8.602], [6.534, 6.389, 6.575], [7.602, 4.289, 5.391], [2.514, 9.981, 6.06], [3.943, 3.288, 6.313], [5.33, 10.426, 10.22], [9.007, 8.393, 6.169], [7.103, 1.784, 12.759], [3.984, 0.674, 7.917], [2.973, 6.073, 6.481], [8.116, 2.613, 7.294], [3.692, 1.853, 5.558], [10.24, 4.259, 11.583], [1.591, 4.421, 9.614], [9.042, 3.619, 8.142], [3.614, 4.779, 5.658], [7.008, 1.477, 5.358], [2.101, 5.61, 11.875], [8.846, 6.849, 5.616], [4.164, 5.078, 14.498], [7.706, 5.185, 10.94], [8.65, 8.45, 7.767], [5.913, 5.393, 8.875], [3.983, 0.57, 9.547], [8.074, 2.955, 12.214], [8.72, 3.924, 11.119], [4.466, 2.798, 11.546], [6.132, 5.297, 10.507], [9.033, 8.128, 12.228], [5.29, 4.004, 10.899], [7.038, 2.917, 6.128], [7.694, 9.428, 10.076], [1.665, 5.462, 7.232], [5.554, 1.917, 12.35], [0.374, 6.024, 22.636], [6.947, 3.643, 16.362], [3.03, 4.374, 18.549], [8.014, 7.765, 20.627], [5.294, 0.77, 20.822], [1.066, 8.262, 17.576], [8.058, 2.513, 22.582], [3.961, 7.356, 16.652], [0.368, 2.524, 22.641], [7.685, 7.768, 18.502], [2.943, 7.694, 18.351], [0.658, 3.578, 16.167], [10.486, 6.555, 17.473], [0.367, 9.526, 22.642], [6.766, 4.264, 22.209], [5.158, 6.023, 15.934], [6.458, 9.278, 18.465], [6.731, 6.158, 17.537], [9.187, 10.448, 15.581], [6.724, 2.623, 18.752], [8.014, 4.262, 20.624], [8.058, 9.51, 22.587], [5.293, 4.269, 20.819], [1.516, 7.775, 22.213], [0.044, 0.772, 20.825], [2.722, 0.9, 18.399], [2.764, 7.781, 20.626], [4.011, 2.531, 18.976], [8.991, 7.929, 16.962], [8.014, 0.761, 20.629], [5.293, 7.773, 20.821], [9.017, 1.132, 17.838], [5.24, 2.479, 16.928], [0.041, 7.774, 20.826], [4.178, 2.52, 21.108], [6.764, 7.765, 22.212], [2.173, 3.332, 14.949], [9.993, 2.519, 15.018], [1.514, 0.774, 22.216], [8.063, 6.009, 22.582], [9.429, 2.519, 21.11], [6.639, 0.977, 16.769], [5.617, 2.518, 22.636], [2.81, 9.526, 22.586], [4.413, 4.407, 17.074], [1.696, 3.033, 17.845], [7.663, 4.348, 18.183], [10.053, 9.87, 17.255], [8.37, 2.039, 16.027], [7.378, 1.615, 14.302], [1.198, 0.416, 17.304], [7.298, 0.592, 18.658], [2.765, 4.272, 20.623], [2.815, 6.024, 22.577], [2.812, 2.528, 22.585], [9.431, 6.018, 21.11], [9.05, 9.437, 19.036], [9.313, 3.698, 17.382], [4.076, 6.122, 19.081], [9.427, 9.521, 21.113], [6.763, 0.764, 22.213], [3.515, 9.548, 18.951], [5.621, 6.018, 22.633], [4.182, 6.021, 21.104], [9.073, 6.036, 18.924], [0.043, 4.269, 20.825], [1.65, 5.892, 18.393], [3.949, 0.909, 16.916], [1.519, 4.272, 22.211], [4.177, 9.522, 21.112], [5.616, 9.518, 22.64], [2.764, 0.778, 20.63], [10.276, 0.438, 13.373], [3.293, 0.324, 14.684], [0.31, 5.512, 15.887], [8.738, 6.38, 13.829], [6.859, 9.561, 15.1], [5.958, 6.967, 14.166]]}, "structure_after_r2SCAN": {"cell_angstrom": [10.5, 10.5, 28.0], "elements": "O O Si O O Si O O O O Si Si O Si O O Si Si Si O Si O O O Si Si O O O O Si Si O O O O Si O O O O O Si O Si Si O Si O O O O Si O O O O O O O O Si O Si Si Si O O Si O O O O O Hf O O O O O O Hf Hf Hf Hf O Hf Hf O O O O O O O Hf O Hf O O O O O O Hf O Hf Hf O O Hf O Hf O O O O O Hf Hf Hf O O Hf O O O Hf O O O Hf Hf O O Hf O O O O Hf Hf O O Tl Tl O Tl Tl O", "tags": "100111001101111001110010100101000110100000010100001100010110011111110101211221212111122111112222212112211222112221221111111122221112212212112222111111", "positions_angstrom": [[0.002, 6.536, 10.559], [4.109, 6.675, 7.487], [1.584, 4.051, 8.01], [7.432, 0.45, 11.979], [5.536, 6.483, 11.41], [0.86, 5.182, 10.874], [2.352, 7.379, 5.734], [8.678, 5.124, 7.627], [3.755, 2.015, 10.234], [8.754, 3.246, 9.665], [1.629, 8.667, 6.454], [5.3, 7.439, 12.698], [1.099, 7.959, 12.51], [1.806, 8.872, 9.63], [5.95, 8.859, 12.217], [1.655, 8.47, 8.08], [7.398, 9.168, 8.543], [2.428, 7.213, 11.951], [6.546, 9.893, 11.128], [3.313, 3.295, 12.537], [3.836, 0.393, 6.312], [2.869, 3.189, 7.542], [4.382, 2.628, 14.881], [0.127, 3.354, 7.846], [3.407, 3.697, 14.129], [7.943, 5.652, 6.263], [7.91, 9.407, 5.443], [0.336, 9.073, 10.299], [6.96, 10.434, 7.623], [2.643, 7.704, 10.404], [5.672, 6.67, 7.907], [6.789, 10.482, 6.002], [5.194, 10.15, 5.762], [2.638, 10.228, 9.874], [3.693, 7.625, 12.845], [5.534, 3.272, 6.668], [10.339, 7.962, 11.405], [0.074, 8.82, 5.966], [6.182, 8.06, 8.602], [6.534, 6.389, 6.575], [7.602, 4.289, 5.391], [2.514, 9.981, 6.06], [3.943, 3.288, 6.313], [5.312, 10.438, 10.199], [9.007, 8.393, 6.169], [6.98, 1.826, 12.701], [3.984, 0.674, 7.917], [2.973, 6.073, 6.481], [8.116, 2.613, 7.294], [3.692, 1.853, 5.558], [10.202, 4.252, 11.588], [1.565, 4.441, 9.616], [9.042, 3.619, 8.142], [3.614, 4.779, 5.658], [7.008, 1.477, 5.358], [2.056, 5.625, 11.891], [8.846, 6.849, 5.616], [3.984, 5.174, 14.377], [7.706, 5.23, 10.913], [8.65, 8.45, 7.767], [5.913, 5.393, 8.875], [3.962, 0.572, 9.534], [7.959, 2.996, 12.176], [8.683, 3.94, 11.109], [4.408, 2.82, 11.469], [6.124, 5.301, 10.498], [9.017, 8.212, 12.217], [5.33, 3.977, 10.874], [7.038, 2.917, 6.128], [7.694, 9.449, 10.072], [1.665, 5.462, 7.232], [5.426, 1.888, 12.298], [0.019, 6.101, 22.523], [6.706, 3.726, 16.269], [2.735, 4.439, 18.426], [7.659, 7.843, 20.514], [4.939, 0.847, 20.709], [0.758, 8.289, 17.447], [7.704, 2.591, 22.468], [3.685, 7.428, 16.545], [0.014, 2.602, 22.528], [7.389, 7.843, 18.386], [2.63, 7.76, 18.218], [0.436, 3.693, 15.966], [10.18, 6.589, 17.335], [0.012, 9.604, 22.529], [6.412, 4.342, 22.096], [4.917, 6.104, 15.862], [6.181, 9.361, 18.301], [6.44, 6.226, 17.453], [8.897, 10.498, 15.497], [6.464, 2.7, 18.648], [7.659, 4.34, 20.51], [7.704, 9.588, 22.474], [4.938, 4.347, 20.706], [1.161, 7.853, 22.1], [-0.311, 0.849, 20.712], [2.453, 0.961, 18.26], [2.409, 7.858, 20.513], [3.708, 2.608, 18.869], [8.694, 7.984, 16.848], [7.659, 0.839, 20.516], [4.938, 7.85, 20.708], [8.778, 1.21, 17.749], [4.971, 2.565, 16.818], [-0.313, 7.852, 20.713], [3.823, 2.598, 20.995], [6.41, 7.843, 22.099], [1.928, 3.502, 14.72], [9.77, 2.576, 14.918], [1.159, 0.852, 22.103], [7.708, 6.087, 22.469], [9.075, 2.596, 20.997], [6.387, 1.082, 16.665], [5.262, 2.595, 22.523], [2.455, 9.604, 22.473], [4.153, 4.491, 16.978], [1.472, 3.088, 17.615], [7.411, 4.431, 18.08], [9.775, 9.911, 17.145], [8.154, 2.134, 15.942], [7.155, 1.696, 14.254], [0.941, 0.427, 17.183], [7.04, 0.664, 18.529], [2.41, 4.35, 20.51], [2.46, 6.102, 22.464], [2.457, 2.605, 22.472], [9.077, 6.096, 20.997], [8.742, 9.512, 18.922], [9.087, 3.829, 17.272], [3.744, 6.194, 18.972], [9.073, 9.599, 21.0], [6.408, 0.842, 22.1], [3.206, 9.606, 18.834], [5.266, 6.096, 22.52], [3.827, 6.099, 20.991], [8.765, 6.116, 18.826], [-0.311, 4.347, 20.712], [1.336, 5.927, 18.254], [3.703, 0.974, 16.806], [1.164, 4.35, 22.098], [3.822, 9.599, 20.998], [5.262, 9.595, 22.526], [2.41, 0.856, 20.516], [10.02, 0.268, 13.246], [3.053, 0.401, 14.544], [0.033, 5.628, 15.704], [8.572, 6.401, 13.748], [6.524, 9.674, 15.052], [5.875, 6.994, 14.15]]}, "run_times": ["melt and quench of 2 cells with the learned potential PET-MAD, 64 runs (150 atoms): 1,851 to 4,333 s each on 4 vCPUs (AMD EPYC, Intel Xeon).", "r²SCAN relaxation, 127 runs (150 atoms): 107 to 1,980 s each on 16 vCPUs (AMD EPYC, Intel Xeon).", "HSE06 single point, 4 runs (150 atoms): 478 to 861 s each on 16 vCPUs (AMD EPYC, Intel Xeon)."]}